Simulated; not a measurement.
{"formula": "Sr2Zn3Ga4Al", "space_group": "P-4m2", "property": "orbital make-up of the electronic states", "method": {"name": "r²SCAN, with Löwdin's projections of the states", "program": "our DFT code", "known_error": "In our tests on 61 crystals, our DFT code and VASP agreed within 0.05 eV on a centre and 1 point on a share nine times in ten, but another choice of orbitals often changes a share by 10 to 60% of itself, and typically moves a centre by 0.1 eV, or by 0.3 for an early metal's d and 0.7 for a metal's p."}, "notes": ["Our DFT code projects the states on free atoms' orbitals, made orthogonal by Löwdin's method, and our own script averages over energy, so counts and shares are approximate.", "A shell's centre is the mean energy of the middle 80% of its filled states, over all its element's atoms, and its marks are the means around their 10% and 90% points. Its count includes its share of the bonds, so a formally empty shell has one too.", "In our tests against measurement (in arXiv:1505.05245 and arXiv:2007.11150), r²SCAN put the d states of Zn and Cd 1.6 to 3.2 eV too high.", "Energies are from the Fermi level, and states are counted down to −17 eV. A shell may have gaps between its marks, so its centre is a mean and needn't be a level. Weight in a distant band can pull a mark far out, and the centre too.", "Densities of states are of both spins, and are converged to about 5%, except beside narrow peaks and in dips. Those at the Fermi level are averaged over about 0.1 eV, so beside a steep edge they take in its tail.", "The rest of the states lies in shells that aren't named, such as most elements' outer s, or in no orbital, as between the atoms. Most metals' empty p shells aren't projected on, so their neighbours' counts and shares take in part of that weight.", "The empty d shell of Sr is projected on for the shares, and not for the counts.", "The d shell of Sr is wide enough to take in part of the neighbours' states, so its weight at the Fermi level can be too high."], "structure": {"cell": {"a": 4.285, "c": 11.049}, "sites": [["Sr", "2g", 0, 0.5, 0.2534], ["Zn", "1a", 0, 0, 0], ["Zn", "2g", 0, 0.5, 0.6331], ["Ga", "1c", 0.5, 0.5, 0.5], ["Ga", "1d", 0, 0, 0.5], ["Ga", "2g", 0, 0.5, 0.8629], ["Al", "1b", 0.5, 0.5, 0]], "relaxed_in": "r²SCAN", "starting_structure": "a calculated one from the Alexandria database"}, "values": {"filled_shells": {"Zn 3d": {"electrons_per_atom": 9.9, "centre_eV": -7.51, "lower_mark_eV": -7.8, "upper_mark_eV": -7.2}, "Ga 4s": {"electrons_per_atom": 1.4, "centre_eV": -6.26, "lower_mark_eV": -9.1, "upper_mark_eV": -2.2}, "Ga 4p": {"electrons_per_atom": 2.9, "centre_eV": -2.55, "lower_mark_eV": -6.7, "upper_mark_eV": -0.5}, "Al 3p": {"electrons_per_atom": 2.4, "centre_eV": -3.56, "lower_mark_eV": -7.9, "upper_mark_eV": -0.9}}, "states_at_the_fermi_level_per_eV_per_atom": 0.3, "mean_states_per_eV_per_atom_in_ranges_from_the_fermi_level": {"−1.5 to 0 eV": 0.43, "−0.3 to 0 eV": 0.31, "0 to 0.3 eV": 0.32, "0 to 1.5 eV": 0.23}, "shares_at_the_fermi_level_percent": {"Ga 4p": 55, "Sr 4d": 22, "Al 3p": 5, "Ga 4s": 5, "Zn 3d": 1, "the rest": 13}, "states_at_the_fermi_level_per_eV_per_atom_of_its_element": {"Sr 4d": 0.34, "Zn 3d": 0.013, "Ga 4s": 0.034, "Ga 4p": 0.42, "Al 3p": 0.14}}, "ground_state": {"method": "r²SCAN", "program": "our DFT code", "energy_above_hull_meV_per_atom": 11, "magnetic_order": "none"}, "notes_on_the_results": {"notes": ["Within 1.5 eV of the Fermi level the density of states, per eV and atom and averaged over about 0.1 eV, is highest (0.57) at −1.40 eV. Within 1.5 eV of the Fermi level it is lowest (0.17) at +0.85 eV."]}, "run_times": {"this_property": ["Our DFT code, r²SCAN single point with density of states, 2 runs (10 atoms, 256 k-points, 1,350-point k-mesh for the density of states): 29 s each on 16 vCPUs (AMD EPYC).", "Of these, the runs added for the analysis of the shells (methods run: r²SCAN) used 7.7 vCPU-minutes.", "Of these, the runs added for the analysis of the Fermi level (methods run: r²SCAN) used 7.7 vCPU-minutes.", "A calculation may also rest on runs that weren't added for it."]}}